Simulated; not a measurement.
{"formula": "TlSm2F7", "space_group": "Cmmm", "property": "band gap", "method": {"name": "HSE06, without phonons or spin–orbit coupling, but for the values that name the coupling", "program": "Our DFT code (and our DFT code for the ground state's spin–orbit coupling)", "known_error": "In our tests on ten halides of Tl or Pb, HSE06 without spin–orbit coupling missed the measured gap by 0.3 eV on average, either way."}, "notes": ["Real 4f levels can lie within the gap, and absorb light below it.", "In our tests on five halides of Tl or Pb, HSE06's gap with the coupling was 0.4 to 1.0 eV narrower than the measured one.", "Coordinates of k are in the reciprocal axes of the conventional cell.", "The remaining notes are on the crystal's structure and ground state.", "Sm is calculated as trivalent, with its 4f electrons held in the core, so their moment and levels are left out. Its PAW file is pslibrary's, regenerated with an added f projector that was set by agreement with VASP.", "Sm's empty 4f level may really lie below the conduction band, and narrow the gap."], "values": {"band_gap_eV": 6.67, "gap_type": "indirect", "valence_top_at": "zone-boundary point k = (0, 1, 0.5)", "conduction_bottom_at": "zone-boundary point k = (0.5, 0.5, 0)", "least_direct_gap_eV": 6.9, "least_direct_gap_at": "zone-boundary point k = (0.5, 0.5, 0)", "band_gap_with_spin_orbit_eV": 6.38, "least_direct_gap_with_spin_orbit_eV": 6.6}, "structure": {"cell": {"a": 7.213, "b": 11.506, "c": 4.46}, "sites": [["Tl", "2a", 0, 0, 0], ["Sm", "4j", 0, 0.3053, 0.5], ["F", "2c", 0.5, 0, 0.5], ["F", "4i", 0, 0.2826, 0], ["F", "8q", 0.19, 0.1431, 0.5]], "relaxed_in": "r²SCAN", "starting_structure": "a calculated one from the Alexandria database"}, "ground_state": {"method": "r²SCAN", "program": "Our DFT code, and our DFT code for spin–orbit coupling", "energy_above_hull_meV_per_atom": 78, "band_gap_eV": 5.85, "band_gap_with_spin_orbit_eV": 5.55, "magnetic_order_without_4f_moments": "none"}, "notes_on_the_results": {"notes": ["The gap with spin–orbit coupling is HSE06's, less the 0.29 eV that the coupling takes from the gap in r²SCAN on this structure. That is only an estimate. The least direct gap with it is estimated in the same way. HSE06 itself wasn't run with the coupling, which the build that ran it can't add with 4f electrons in the core.", "The remaining notes are on the crystal's structure and ground state.", "The earlier builds can't add it with PAW files that hold 4f electrons in the core. The two runs' gaps are 5.56 eV with the coupling and 5.85 eV without it, and the gap that is given adds that change to the ground state's own."]}, "run_times": {"this_property": ["Our DFT code, HSE06 single point with band energies (10 atoms, 45 k-points, bands at 5 k-points): 79 s on 16 vCPUs (Intel Xeon)."]}}